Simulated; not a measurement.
{"formula": "MgAlTiS4", "space_group": "Imma", "property": "altermagnetism and spin splitting", "method": {"name": "r²SCAN", "program": "dft", "known_error": "Its classing of a given order agreed with a second analysis for all 137 antiferromagnets in our tests, and r²SCAN overstated the largest splitting by 40% in the one metal that we set against photoemission (Yang et al., arXiv:2405.12575)."}, "notes": ["These values belong to the calculated collinear order, which may well not be the real one, and another order would have others.", "The remaining notes are on the crystal's structure and ground state.", "r²SCAN can choose the wrong magnetic order, or give one to a crystal that really has none."], "caution": "Some of these results are doubtful; see the notes after them.", "values": {"is_altermagnet": true, "largest_spin_moment_within_a_sphere_μB": 0.77, "wave_type": "d", "mean_splitting_in_the_top_1_eV_of_filled_states_eV": 0.003, "mean_splitting_in_the_bottom_1_eV_of_empty_states_eV": 0.063, "largest_splitting_in_those_filled_states_eV": 0.013, "is_clearly_below_other_sorts_of_order": false, "best_other_order_less_best_altermagnet_meV_per_magnetic_atom": 1.4}, "structure": {"cell": {"a": 7.211, "b": 7.231, "c": 10.476}, "sites": [["Mg", "4e", 0, 0.25, 0.6233], ["Al", "4a", 0, 0, 0], ["Ti", "4c", 0.25, 0.25, 0.25], ["S", "8h", 0, 0.0132, 0.2331], ["S", "8i", 0.226, 0.25, 0.0108]], "relaxed_in": "r²SCAN", "starting_structure": "a calculated one from the Materials Project"}, "ground_state": {"method": "r²SCAN", "program": "dft", "energy_above_hull_meV_per_atom": 63, "magnetic_order": "antiferromagnetic"}, "notes_on_the_results": {"notes": ["In the calculated order, spins are opposed in all of the Ti–Ti pairs at 3.61 Å. The real crystal's pattern can be another.", "It is an altermagnet, of d-wave type. No translation or inversion takes one spin's atoms to the other's, but a twofold rotation does. So the two spins' bands are split, with a sign that changes across two surfaces through Γ. Of the orders that were searched, the best that isn't an altermagnet lies within 4 meV per Ti of it, which is too close to rank. That compares the best order of each sort on the structure and k-points of the search's rougher runs, and so leaves out what each gains by relaxing. An order that alternates from cell to cell is no altermagnet. For each of the 4 distinct ways to double the cell, the one that is most like this order was also run, with no atom moved from this order's own relaxed structure. The lowest of those, which alternates across the (011) planes, lies within 4 meV per Ti of it, which is too close to rank. The energy that is given for the best other order counts the lowest of the doubled cells too.", "The splittings leave out spin–orbit coupling, and are between each band and the same band of the other spin at its k-point. A mean splitting is over a mesh of 251 k-points that is skewed to keep off the planes where symmetry allows no splitting. The largest splitting found in the top 1 eV of the filled states is 0.013 eV, between −0.22 and −0.21 eV from the valence top, at a point near k = (0.23, 0.39, 0.22). Bands are paired in order of energy, which understates a splitting where they cross. Here k is in the reciprocal axes of the conventional cell.", "The remaining notes are on the crystal's structure and ground state.", "Calculated moments can open a gap as narrow as this crystal's in one that is really a metal, as r²SCAN's do in TaSe₂, though a real gap may also be wider."]}, "run_times": {"this_property": ["r²SCAN single point with band energies (14 atoms, 7×7×7 k-mesh, bands at 125 k-points, spin-polarised): 34 s on 16 vCPUs (AMD EPYC).", "r²SCAN single point, 5 runs (spin-polarised): from 19 s to 65 s (both of those: 28 atoms, 108 k-points) on 16 vCPUs (AMD EPYC), summing to 2.9 min.", "Together these used 55 vCPU-minutes."]}}